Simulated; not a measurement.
{"formula": "MgTiN2", "space_group": "Pnma", "property": "orbital make-up of the electronic states", "method": {"name": "r²SCAN, with Löwdin's projections of the states", "program": "our DFT code", "known_error": "In our tests on 61 crystals, our DFT code and VASP agreed within 0.05 eV on a centre and 1 point on a share nine times in ten, but another choice of orbitals often changes a share by 10 to 60% of itself, and typically moves a centre by 0.1 eV, or by 0.3 for an early metal's d and 0.7 for a metal's p."}, "notes": ["Our DFT code projects the states on free atoms' orbitals, made orthogonal by Löwdin's method, and our own script averages over energy, so counts and shares are approximate.", "A shell's centre is the mean energy of the middle 80% of its filled states, over all its element's atoms, and its marks are the means around their 10% and 90% points. Its count includes its share of the bonds, so a formally empty shell has one too.", "What a shell has below the lowest energy that is counted, as in the 2s bands of N, O and F, is left out, so its count can be short.", "Energies are from the valence-band top, and states are counted down to −12 eV. A shell may have gaps between its marks, so its centre is a mean and needn't be a level. Weight in a distant band can pull a mark far out, and the centre too.", "The shares of the highest filled and the lowest empty state are means over any states that are degenerate with them. Those within 0.3 eV can differ, since a flatter band nearby can outweigh that state.", "The rest of the states lies in shells that aren't named, such as most elements' outer s, or in no orbital, as between the atoms. Most metals' empty p shells aren't projected on, so their neighbours' counts and shares take in part of that weight."], "structure": {"cell": {"a": 6.073, "b": 4.258, "c": 7.077}, "sites": [["Mg", "4c", 0.0839, 0.25, 0.1198], ["Ti", "4c", 0.0772, 0.25, 0.6282], ["N", "4c", 0.4031, 0.25, 0.64], ["N", "4c", 0.4294, 0.25, 0.1117]], "relaxed_in": "r²SCAN", "starting_structure": "a calculated one from the Materials Project"}, "values": {"filled_shells": {"Ti 3d": {"electrons_per_atom": 2.2, "centre_eV": -3.41, "lower_mark_eV": -4.9, "upper_mark_eV": -1.9}, "N 2p": {"electrons_per_atom": 4.5, "centre_eV": -3.02, "lower_mark_eV": -4.8, "upper_mark_eV": -1.3}}, "shares_within_0.3_eV_of_the_valence_band_top_percent": {"N 2p": 92, "Ti 3d": 5, "the rest": 2}, "shares_within_0.3_eV_of_the_conduction_band_bottom_percent": {"Ti 3d": 90, "N 2p": 7, "the rest": 3}, "shares_of_the_highest_filled_state_percent": {"N 2p": 96, "Ti 3d": 2, "the rest": 2}, "shares_of_the_lowest_empty_state_percent": {"Ti 3d": 95, "N 2p": 3, "the rest": 2}}, "ground_state": {"method": "r²SCAN", "program": "our DFT code", "energy_above_hull_meV_per_atom": 36, "magnetic_order": "none"}, "notes_on_the_results": {"notes": ["The remaining notes are on the crystal's structure and ground state.", "The crystal lies 36 meV per atom above another structure of this formula, one from the Materials Project in space group R-3m.", "At its size, the gap in r²SCAN is typically 20 to 40% too narrow, by our tests, and can be under half the real one."]}, "run_times": {"this_property": ["Our DFT code, r²SCAN single point with density of states (16 atoms, 140 k-points, 936-point k-mesh for the density of states): 13 s on 16 vCPUs (AMD EPYC)."]}}